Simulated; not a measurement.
{"formula": "ScCo2P2", "space_group": "I4/mmm", "property": "orbital make-up of the electronic states", "method": {"name": "r²SCAN, with Löwdin's projections of the states", "program": "our DFT code", "known_error": "In our tests on 61 crystals, our DFT code and VASP agreed within 0.05 eV on a centre and 1 point on a share nine times in ten, but another choice of orbitals often changes a share by 10 to 60% of itself, and typically moves a centre by 0.1 eV, or by 0.3 for an early metal's d and 0.7 for a metal's p."}, "notes": ["Our DFT code projects the states on free atoms' orbitals, made orthogonal by Löwdin's method, and our own script averages over energy, so counts and shares are approximate.", "A shell's centre is the mean energy of the middle 80% of its filled states, over all its element's atoms, and its marks are the means around their 10% and 90% points. Its count includes its share of the bonds, so a formally empty shell has one too.", "Energies are from the Fermi level, and states are counted down to −12 eV, or −17 for Sc 3d and P 3p. A shell may have gaps between its marks, so its centre is a mean and needn't be a level. Weight in a distant band can pull a mark far out, and the centre too.", "Densities of states are of both spins, and are converged to about 5%, except beside narrow peaks and in dips. Those at the Fermi level are averaged over about 0.1 eV, so beside a steep edge they take in its tail.", "The rest of the states lies in shells that aren't named, such as most elements' outer s, or in no orbital, as between the atoms. Most metals' empty p shells aren't projected on, so their neighbours' counts and shares take in part of that weight.", "The d shell of Sc is wide enough to take in part of the neighbours' states, so its weight in the filled states and at the Fermi level can be too high.", "The remaining notes are on the crystal's structure and ground state.", "r²SCAN puts the magnetic metals Cr, Fe and Co too low in energy beside many of their compounds, so one that has been made can seem unstable, most of all where that element is among its competing phases.", "r²SCAN can give a metal moments that are too large, or that the real one lacks, and can choose the wrong order."], "values": {"filled_shells": {"Sc 3d": {"electrons_per_atom": 2.0, "centre_eV": -2.85, "lower_mark_eV": -8.5, "upper_mark_eV": -0.4}, "Co 3d": {"electrons_per_atom": 8.0, "centre_eV": -2.41, "lower_mark_eV": -5.0, "upper_mark_eV": -0.8}, "P 3p": {"electrons_per_atom": 3.7, "centre_eV": -5.6, "lower_mark_eV": -8.3, "upper_mark_eV": -2.7}}, "states_at_the_fermi_level_per_eV_per_atom": 0.33, "mean_states_per_eV_per_atom_in_ranges_from_the_fermi_level": {"−1.5 to 0 eV": 0.74, "−0.3 to 0 eV": 0.42, "0 to 0.3 eV": 0.28, "0 to 1.5 eV": 0.42}, "shares_at_the_fermi_level_percent": {"Co 3d": 53, "Sc 3d": 22, "P 3p": 15, "the rest": 10}, "states_at_the_fermi_level_per_eV_per_atom_of_its_element": {"Sc 3d": 0.37, "Co 3d": 0.43, "P 3p": 0.12}}, "structure": {"cell": {"a": 3.731, "c": 9.099}, "sites": [["Sc", "2a", 0, 0, 0], ["Co", "4d", 0, 0.5, 0.25], ["P", "4e", 0, 0, 0.3768]], "relaxed_in": "r²SCAN", "starting_structure": "a calculated one from the Open Quantum Materials Database"}, "ground_state": {"method": "r²SCAN", "program": "our DFT code", "energy_above_hull_meV_per_atom": 9, "magnetic_order": "antiferromagnetic"}, "repeats": [{"of": "the analysis of the shells", "report": ["Our own script projected VASP's r²SCAN states of our DFT code's structure on free atoms' orbitals, made orthogonal by Löwdin's method, so counts and shares are approximate.", "Filled states per atom, of the shells that this analysis covers, with their centre, and in brackets their mean energies around the 10% and the 90% mark: Sc 3d, 2.0 electrons at −2.87 eV (−8.63 to −0.44); Co 3d, 8.0 electrons at −2.41 eV (−5.02 to −0.81); P 3p, 3.7 electrons at −5.60 eV (−8.38 to −2.72).", "Energies are from the Fermi level, and states are counted down to −12 eV, or −17 for Sc 3d and P 3p. A shell may have gaps between its marks, and a little weight in a distant band can pull either one far out. The d shell of Sc is wide enough to take in part of its neighbours' states, so its count can be too high."]}, {"of": "the analysis of the Fermi level", "report": ["Our own script projected VASP's r²SCAN states of our DFT code's structure on free atoms' orbitals, made orthogonal by Löwdin's method, so counts and shares are approximate.", "States at the Fermi level, per eV and per atom of each element: Sc 3d 0.342, Co 3d 0.404 and P 3p 0.115. So the states there are 22% Sc 3d, 53% Co 3d, 15% P 3p and 10% in other orbitals. The d shell of Sc is wide enough to take in part of its neighbours' states, so its share can be too high.", "All the states, of both spins, per eV and atom: 0.305 at the Fermi level. Below it they average 0.419 over 0.3 eV and 0.746 over 1.5 eV, and above it 0.283 and 0.412.", "Within 1.5 eV of the Fermi level, and averaged over about 0.1 eV, that density is highest (1.16) at the lower end of that range. It is lowest (0.27) at +0.15 eV."]}], "notes_on_the_results": {"notes": ["Within 1.5 eV of the Fermi level the density of states, per eV and atom and averaged over about 0.1 eV, is highest (1.15) at the lower end of that range. Within 1.5 eV of the Fermi level it is lowest (0.27) at +0.15 eV."]}, "run_times": {"this_property": ["Our DFT code, r²SCAN single point with density of states (20 atoms, 300 k-points, 1,296-point k-mesh for the density of states, spin-polarised): 94 s on 16 vCPUs (AMD EPYC)."]}}